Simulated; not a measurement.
{"formula": "BaNi10P6", "space_group": "Cmce", "property": "plasma frequency and Fermi velocity", "method": {"name": "r²SCAN", "program": "The DFT code and BoltzTraP2 26.3.1", "known_error": "In our tests on 28 metals, its plasma frequencies missed the measured ones by 13% in the median and were mostly too high, most of all in the magnets Fe and FeSn, at 1.7 and 2.6 times the measured."}, "notes": ["BoltzTraP2 interpolated the bands from 4022 irreducible k-points. The sums over the Fermi surface are at 300 K, without spin–orbit coupling. The plasma frequency is Drude's, unscreened. All electrons are taken to have one mean free path λ, which isn't calculated. Correlations that make electrons heavier are left out."], "structure": {"cell": {"a": 6.374, "b": 16.142, "c": 8.717}, "sites": [["Ba", "4a", 0, 0, 0], ["Ni", "8e", 0.25, 0.1617, 0.25], ["Ni", "8f", 0, 0.0458, 0.618], ["Ni", "8f", 0, 0.2095, 0.7931], ["Ni", "16g", 0.1988, 0.175, 0.5285], ["P", "8e", 0.25, 0.3897, 0.25], ["P", "8f", 0, 0.0895, 0.3729], ["P", "8f", 0, 0.2088, 0.074]], "relaxed_in": "r²SCAN", "starting_structure": "a calculated one from the Materials Project"}, "values": {"plasma_frequency_eV": 1.8, "rms_fermi_velocity_1e5_m_per_s": 1.68, "resistivity_times_mean_free_path_1e-16_ohm_m2": 28.6, "lowest_plasma_frequency_eV": 1.57, "highest_plasma_frequency_eV": 2.06, "resistivity_times_mean_free_path_along_best_axis_1e-16_ohm_m2": 23.8, "resistivity_times_mean_free_path_along_worst_axis_1e-16_ohm_m2": 34.9}, "ground_state": {"method": "r²SCAN", "program": "dft", "energy_above_hull_meV_per_atom": 5, "magnetic_order": "none"}, "notes_on_the_results": {"notes": ["The plasma frequency is 2.06 eV along a, 1.73 along c and 1.57 along b, with a root mean square of 1.80. On their own k-mesh, these sums have 0.58 states per eV and atom at the Fermi level.", "The resistivity times λ is 23.8 × 10⁻¹⁶ Ω m² along a, 29.1 along c and 34.9 along b, with a harmonic mean of 28.6."]}, "run_times": {"this_property": ["r²SCAN single point with band energies, 24 runs (34 atoms, 120 k-points): from 29 s (bands at 37 k-points) to 3.1 min (bands at 350 k-points) on 16 vCPUs (AMD EPYC), summing to 47 min.", "BoltzTraP2, band interpolation and Boltzmann transport, 5 runs (34 atoms): from 3 s (11 bands, 37 irreducible k-points) to 12 s (13 bands, 1,400 irreducible k-points) on 4 vCPUs (AMD EPYC), summing to 25 s.", "BoltzTraP2, band interpolation and Boltzmann transport (34 atoms, 13 bands, 4,022 irreducible k-points): 64 s on 32 vCPUs (AMD EPYC).", "Together these used 13 vCPU-hours."]}}